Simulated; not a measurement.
{"formula": "Ti2AlN", "space_group": "P6_3/mmc", "property": "surface energy and work function", "of": {"face": "(0 0 0 1)", "terminations": ["Al, with Ti at 2.24 Å beneath it as cut", "Ti, with N at 1.17 Å beneath it as cut"]}, "method": {"name": "r²SCAN on a slab", "program": "dft", "known_error": "In our r²SCAN tests, work functions were 0.2 eV too low on average and up to 0.7 (37 faces of 16 crystals), and five elements' mean surface energies within 21% of measurement; compounds' are untested."}, "notes": ["The surface stress is rough: in our test on one face of a metal, it went from 0.8 to 1.9 N/m with the mesh and the thickness.", "The cut breaks 39.1 Ti–Al (2.82 Å) bonds per nm², for the two new faces together.", "The slab's two sides differ, so its energy and stress are their means, and any pair of numbers is in the order of the terminations.", "The slab is bare and stoichiometric. A learned potential (PET-OMat) chose its cut and starting positions, from which r²SCAN relaxed it, with its middle held. A reconstruction may have been missed, and no other thickness was tried."], "structure": {"cell": {"a": 2.977, "c": 13.607}, "sites": [["Ti", "4f", "1/3", "2/3", 0.5857], ["Al", "2c", "1/3", "2/3", 0.25], ["N", "2a", 0, 0, 0]], "relaxed_in": "r²SCAN", "starting_structure": "a calculated one from the Materials Project", "slab": {"atoms": 8, "thickness_A": 13.6, "surface_cell": {"a": 2.98, "b": 2.98, "gamma": 120.0}}}, "values": {"mean_surface_energy_J_per_m2": 2.37, "work_function_eV": [4.01, 4.78], "mean_tensile_surface_stress_averaged_over_directions_N_per_m": 1.8, "outer_atoms_move_out_from_slab_middle_A": [{"Al": 0.0}, {"Ti": -0.03}]}, "ground_state": {"method": "r²SCAN", "program": "dft", "energy_above_hull_meV_per_atom": 0, "magnetic_order": "none"}, "run_times": {"this_property": ["The learned potential PET-OMat, first guess at the structure, which DFT may not use (8 atoms): 10 s on 4 vCPUs (AMD EPYC).", "The learned potential PET-OMat, screening and relaxations of candidate slabs, 3 runs (at most 112 atoms): from 17 s (1 face) to 2.0 min (13 faces) on 16 vCPUs (Intel Xeon), summing to 3.0 min.", "r²SCAN relaxation in a fixed cell (8 atoms, 169 k-points, cell with vacuum, 5 steps): 32 s on 4 vCPUs (AMD EPYC).", "r²SCAN relaxation in a fixed cell, 4 runs (cell with vacuum): from 2.9 min (32 atoms, 39 k-points, 5 steps) to 20 min (80 atoms, 21 k-points, 6 steps) on 16 vCPUs, summing to 34 min.", "r²SCAN single point, 4 runs (8 atoms): from 9 s (1,805 k-points) to 81 s (1,976 k-points) on 4 vCPUs (AMD EPYC), summing to 2.9 min.", "r²SCAN single point, 6 runs: from 32 s (16 atoms, 1,040 k-points) to 7.1 min (80 atoms, 40 k-points, cell with vacuum) on 16 vCPUs (AMD EPYC), summing to 14 min.", "Together these used 14 vCPU-hours.", "These runs were for 5 cuts of its faces together."]}}